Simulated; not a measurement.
{"formula": "Sb", "space_group": "Pm-3m", "property": "relaxed structure and formation energy", "method": {"name": "r²SCAN+rVV10", "program": "dft", "known_error": "On elements in our tests, it missed measured volumes by 1.5% on average."}, "notes": ["A learned potential took the relaxation's first steps, and DFT finished it. No distortion of lower symmetry was looked for, except any that an order of spins or orbitals brings, so the crystal may be unstable against one.", "The values with spin–orbit coupling rest on a further run, with no atom moved. All the others leave it out.", "The hull is built from a list of measured and predicted phases of these elements, in the same method. Most of those were relaxed by a learned potential and then loosely by DFT, which in a few left the potential's cell as it was.", "The states at the Fermi level are averaged over about 0.1 eV.", "The formation energy is relative to rhombohedral Sb.", "A real form can lie above another if it is made at high pressure or temperature. DFT can also misrank two forms, as r²SCAN puts rutile above anatase, and hcp Co above bcc."], "values": {"formation_energy_eV_per_atom": 0.046, "energy_above_hull_meV_per_atom": 46, "cohesive_energy_eV_per_atom": 2.75, "band_gap_eV": 0.0, "states_at_fermi_level_per_eV_per_atom": 0.46, "unenhanced_sommerfeld_coefficient_mJ_per_K2_per_mol_of_atoms": 1.09, "density_g_per_cm3": 6.97, "volume_Å3_per_atom": 29.0, "magnetic_order": "none", "formation_energy_with_spin_orbit_eV_per_atom": 0.046, "band_gap_with_spin_orbit_eV": 0.0, "states_at_fermi_level_with_spin_orbit_per_eV_per_atom": 0.46, "dimensions_of_bonding": 3, "is_polar": false, "nearest_neighbours_Å": {"Sb–Sb": 3.07}, "neighbours": {"Sb": "6 Sb at 3.07 Å [octahedron]"}}, "measured": ["Measured at 299 K, in space group R-3m: a = 4.308 Å and c = 11.274 Å (Schiferl and Barrett, Journal of Applied Crystallography, 1969; COD 9009655). The relaxed volume is 4.0% smaller. The relaxed crystal is more symmetric than the measured one: its cell's shape differs by strains of up to 4.4%, and its atoms are displaced by up to 0.19 Å. The measured crystal has twice as many atoms in its primitive cell.", "The measured topological class is that of a strong topological insulator, by spin-resolved photoemission, on a single crystal, for the crystal whose published structure has space group R-3m (Hsieh et al., arXiv:0902.2617, 2009).", "The measured bulk modulus is 39.7 GPa, at 298 K, by x-ray diffraction under pressure, for the crystal whose published structure has space group R-3m (quoted by Wang et al., arXiv:cond-mat/0608676, 2006).", "The measured Debye temperature is 210 K, from the low-temperature heat capacity, for the crystal whose published structure has space group R-3m (quoted by Singh et al., arXiv:1712.00293, 2017).", "The measured melting point is 904 K, for the crystal whose published structure has space group R-3m (quoted by Kane et al., Journal of The Electrochemical Society, 2015).", "The measured heat capacity is 25.2 J/(K·mol of atoms), at 298.15 K, for the crystal whose published structure has space group R-3m (quoted by the CRC Handbook of Chemistry and Physics, 2000).", "The measured standard entropy is 45.7 J/(K·mol of atoms), at 298.15 K, for the crystal whose published structure has space group R-3m (quoted by the CRC Handbook of Chemistry and Physics, 2000).", "The measured linear thermal expansion is 10.9 × 10⁻⁶/K, at 293 K, from the expansions along both axes, on single crystals, for the crystal whose published structure has space group R-3m (assessed by Corruccini and Gniewek, NBS Monograph 29, 1961).", "The measured Grüneisen parameter is about 1, at room temperature, from the thermal expansion, on single crystals, for the crystal whose published structure has space group R-3m (White, Journal of Physics C: Solid State Physics, 1972).", "The measured highest Raman-active phonon that isn't an LO mode is 150 cm⁻¹, at room temperature, by Raman spectroscopy, on crystalline antimony of 99.999% purity, for the crystal whose published structure has space group R-3m (Wang et al., arXiv:cond-mat/0608676, 2006).", "The measured resistivity is 39 μΩ cm, at 273 K, for the crystal whose published structure has space group R-3m (quoted by Wikipedia).", "The measured work function is 4.6 eV, from the energies of photoelectrons, on a crystalline evaporated film, for the crystal whose published structure has space group R-3m (Apker et al., Physical Review, 1949).", "The measured quadrupole coupling of its Sb atoms is 71.613 MHz, for ¹²¹Sb, at 298 K, by nuclear quadrupole resonance, on a polycrystal, for the crystal whose published structure has space group R-3m (quoted by Vianden, in a table of electric field gradients in metals).", "The measured highest quadrupole resonance of its Sb atoms is 21.51 MHz, for ¹²¹Sb, at room temperature, by pulsed nuclear quadrupole resonance, on a powder, for the crystal whose published structure has space group R-3m (Hill et al., Zeitschrift für Naturforschung A, 1998).", "The measured isomer shift of its Sb atoms is −3.02 ± 0.1 mm/s, against InSb at liquid-nitrogen temperature, by Mössbauer spectroscopy, for the crystal whose published structure has space group R-3m (Della Valle, thesis, 1971).", "Measured on Sb (R-3m): Sommerfeld coefficient 0.11 mJ/(K²·mol of atoms) (low-temperature heat capacity).", "Measured on Sb (R-3m): Sommerfeld coefficient 0.112 mJ/(K²·mol of atoms) (low-temperature calorimetry).", "Measured on Sb (amorphous): band gap 0.1 eV.", "Measured on Sb (R-3m): cohesive energy 62 kcal/mol (heat of sublimation).", "Measured on Sb (rhombohedral, R-3m): cohesive energy 2.75 eV per atom.", "Measured on Sb (R-3m): cohesive energy 264.4 kJ/mol.", "Measured on Sb (A7, R-3m): density 6.62 g/cm³.", "Measured on Sb (grey, R-3m): density 6.69 g/cm³.", "Measured on Sb (R-3m): density 6.691 g/cm³ (at STP).", "Measured on Sb (amorphous, IV explosive): formation enthalpy 0.11 eV/atom (298 K).", "Measured on Sb (amorphous, IV, explosive): formation enthalpy 2.54 kcal/mol, or 0.11 eV/atom (298 K, relative to crystalline Sb III).", "Measured on Sb (amorphous, IV, explosive): formation enthalpy 2.54 kcal/mol (298 K, relative to crystalline Sb III).", "Measured: volume 31.55 Å³/atom (diffraction)."], "structure": {"cell": {"a": 3.072}, "sites": [["Sb", "1a", 0, 0, 0]], "relaxed_in": "r²SCAN+rVV10", "before_relaxation": {"source": "a calculated one from the Materials Project", "space_group": "Pm-3m", "cell": {"a": 3.083}, "sites": [["Sb", "1a", 0, 0, 0]]}}, "notes_on_the_results": {"notes": ["Another structure of this formula, a measured one (COD 9009655) in space group R-3m, whose strongest bonds, judged by their lengths, form layers, lies 45 meV per atom below the crystal. That structure has a formation energy of 0.001 eV per atom and 31.2 Å³ per atom, and is listed with 2 atoms in its primitive cell. On its own mesh of k-points, that structure's gap is zero in r²SCAN+rVV10.", "The relaxed crystal is itself among the listed phases, one from the Materials Project, and the Materials Project or the COD lists a sample in its space group.", "No moments survive from a start with parallel spins."]}, "run_times": {"relaxation_and_ground_state": ["The learned potential PET-MAD, first guess at the structure, which DFT may not use (1 atom): 6 s on 4 vCPUs (AMD EPYC).", "r²SCAN+rVV10 single point (1 atom, 500 k-points, spin-polarised): 2 s on 4 vCPUs (AMD EPYC).", "r²SCAN+rVV10 relaxation, 2 runs (1 atom, 4 steps): 5 s (6,750 k-points) and 7 s (3,456 k-points) on 4 vCPUs (AMD EPYC).", "r²SCAN+rVV10 single point with band energies (1 atom, 1,458 k-points, bands at 248 k-points): 3 s on 4 vCPUs (AMD EPYC).", "r²SCAN+rVV10 single point with density of states (1 atom, 4,394 k-points): 2 s on 4 vCPUs (AMD EPYC).", "r²SCAN+rVV10+SOC single point with density of states (1 atom, 4,394 k-points): 9 s on 4 vCPUs (AMD EPYC).", "Together these used 2.3 vCPU-minutes."]}}